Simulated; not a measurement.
{"title": "Bi dissolved in Ti₂N", "series": ["Bi in conducting nitrides, on a metal's site", "Bi in conducting nitrides, on a non-metal's site", "Guests in Ti₂N, on the N site", "Guests in Ti₂N, on the Ti site"], "method": "Plane-wave PAW DFT in our DFT code, in a neutral periodic cell of the ideal crystal, of fixed size, at 0 K, with no zero-point energy or spin–orbit coupling. The learned potential PET-MAD-S 1.6 proposed starting structures, and gives none of the values. r²SCAN relaxed them with quicker settings: a 2×2×2 k-mesh, a smearing of 0.2 eV, coarser grids, larger cores for a host's late metals, and plane waves that fade out around 390 eV. r²SCAN's energies are single points at those structures, on a 6×6×6 mesh (interpolated from a coarser one) with that cutoff at 510 eV and a search for lower electronic and magnetic states, and are extrapolated from a smearing of 0.1 eV to none. PBEsol, RPBE and optB86b-vdW gave single points on the coarse mesh, with spin only where r²SCAN has moments and with those structures stretched to each one's own lattice, and take r²SCAN's correction for the mesh.", "definitions": "A solution energy is that of putting one guest atom in the crystal, and is positive where that costs energy. The guest comes from rhombohedral Bi. A removed host atom goes to a reservoir at either of two limits. Each is where the host meets that pure element (hexagonal close-packed Ti; N₂ gas) or, if that comes first, where the other element's vacancies cost nothing. Each method has its own limits, which are named as in r²SCAN. These are outer bounds, which ignore antisites, the host's other compounds and any that the guest would form. A relaxation volume is by how much the defect would swell the crystal at a fixed shape (which the bulk modulus also assumes), from the cell's pressure. The strain energy is roughly what that swelling would take off the solution energy, and hasn't been taken off. A route's highest saddle includes the making of any vacancy, and so is its activation energy in equilibrium, along its easiest direction. Routes and sites that aren't listed aren't compared, and may be lower.", "known_errors": "These solution energies haven't been checked against measurements. In compounds, activation energies were on average 51% off the measured ones, and 9 of 10 were too high. That misses our mark for the values. In tests, a final mesh 1.6 times as dense moved 9 solution energies by 0.03 eV on average (0.9% of their size, and 0.06 eV at most). Cells of twice the size moved 15 solution energies by 0.05 eV on average (1.4% of their size, and 0.19 eV at most). VASP in our DFT code's place moved 9 solution energies by 0.01 eV on average (0.3% of their size, and 0.03 eV at most).", "doubts": ["Some of these results are doubtful; see the notes after them."], "host": {"name": "Ti₂N", "structure": "anti-rutile", "space_group": "P4_2/mnm (136)", "r²SCAN lattice constants, Å": [4.935, 4.935, 3.023], "r²SCAN bulk modulus, GPa": 217, "supercell": "96 sites, at least 11.57 Å from their images", "formation energy, eV per atom": {"r²SCAN": -1.47, "PBEsol": -1.47, "RPBE": -1.18, "optB86b-vdW": -1.45}, "r²SCAN chemical potentials, in eV from the pure elements'": {"Ti-rich": {"Ti": 0.0, "N": -4.4}, "N-rich": {"Ti": -2.2, "N": 0.0}}}, "sites": {"on the Ti site": {"solution energy, eV": {"against pure Ti": {"r²SCAN": 5.66, "PBEsol": 5.36, "RPBE": 5.27, "optB86b-vdW": 5.34}, "Ti-rich": {"r²SCAN": 5.66, "PBEsol": 5.36, "RPBE": 5.27, "optB86b-vdW": 5.34}, "N-rich": {"r²SCAN": 3.45, "PBEsol": 3.15, "RPBE": 3.49, "optB86b-vdW": 3.16}}, "agreement": "r²SCAN, PBEsol, RPBE and optB86b-vdW put its value against pure Ti from 5.27 to 5.66 eV, a spread of 7% of r²SCAN's value.", "in r²SCAN": {"guest's nearest atoms' distances, Å": {"N": [2.28, 2.44, 2.44], "Ti": [2.93, 2.93, 2.93, 2.93, 2.96]}, "guest's moment, μB": 0.0, "relaxation volume, Å³": 11.1, "those distances in the perfect crystal, Å": {"N": [2.07, 2.07, 2.07]}, "guest's distance from the site, Å": 0.09, "largest move of a host atom, Å": 0.31, "strain energy of the fixed cell, eV": 0.07, "atoms around the guest (x y z from it, Å)": "N -1.61 -1.61 0.00; N 1.24 1.24 1.71; N 1.24 1.24 -1.71; Ti -0.45 -2.46 1.52; Ti -2.46 -0.45 1.52; Ti -0.45 -2.46 -1.53; Ti -2.46 -0.45 -1.53; Ti 2.09 2.09 0.00; Ti 2.55 -0.34 1.52; Ti -0.34 2.55 1.52; Ti 2.55 -0.34 -1.52; Ti -0.34 2.56 -1.52; Ti 0.08 0.08 3.05; Ti 0.08 0.08 -3.05"}}, "on the N site": {"solution energy, eV": {"against pure N": {"r²SCAN": 11.05, "PBEsol": 11.03, "RPBE": 10.06, "optB86b-vdW": 10.92}, "Ti-rich": {"r²SCAN": 6.64, "PBEsol": 6.61, "RPBE": 6.51, "optB86b-vdW": 6.57}, "N-rich": {"r²SCAN": 11.05, "PBEsol": 11.03, "RPBE": 10.06, "optB86b-vdW": 10.92}}, "agreement": "r²SCAN, PBEsol, RPBE and optB86b-vdW put its value against pure N from 10.06 to 11.05 eV, a spread of 9% of r²SCAN's value.", "in r²SCAN": {"guest's nearest atoms' distances, Å": {"Ti": [2.43, 2.43, 2.48, 2.48, 2.48, 2.48]}, "guest's moment, μB": 0.0, "relaxation volume, Å³": 32.8, "those distances in the perfect crystal, Å": {"Ti": [2.07, 2.07, 2.07, 2.07, 2.07, 2.07]}, "guest's distance from the site, Å": 0.0, "largest move of a host atom, Å": 0.42, "strain energy of the fixed cell, eV": 0.62, "atoms around the guest (x y z from it, Å)": "Ti -1.72 -1.72 0.00; Ti 1.72 1.72 0.00; Ti 1.13 -1.12 -1.90; Ti 1.13 -1.12 1.90; Ti -1.12 1.13 1.89; Ti -1.13 1.13 -1.89; N 0.00 0.00 -3.16; N 0.00 0.00 3.16"}}}, "compared": {"Ti-rich": {"lowest of these sites": {"r²SCAN": "Ti site", "PBEsol": "Ti site", "RPBE": "Ti site", "optB86b-vdW": "Ti site"}, "each route's highest saddle over the guest on its lowest site, eV": {"by Ti vacancies": {"r²SCAN": 4.1, "PBEsol": 4.34, "RPBE": 3.78, "optB86b-vdW": 4.0}}}, "N-rich": {"lowest of these sites": {"r²SCAN": "Ti site", "PBEsol": "Ti site", "RPBE": "Ti site", "optB86b-vdW": "Ti site"}, "each route's highest saddle over the guest on its lowest site, or in a pair with a vacancy where that lies lower, eV": {"by Ti vacancies": {"r²SCAN": 3.16, "PBEsol": 3.04, "RPBE": 2.91, "optB86b-vdW": 2.91}}, "such a pair's depth under the lowest site, with its vacancy paid for and with no clusters, eV": {"on Ti sites": {"r²SCAN": 1.26, "PBEsol": 0.91, "RPBE": 0.9, "optB86b-vdW": 1.08}}}}, "notes_on_the_results": {"doubts": ["The route by Ti vacancies has doubts, which its own record lists."]}, "run_times": ["r²SCAN relaxation of the perfect supercell, in our DFT code (96 atoms): 59 s on 16 vCPUs (AMD EPYC).", "r²SCAN single points at the full cutoff, on the fine mesh with a search for lower electronic states, and on the coarse mesh, in our DFT code (96 atoms): 1,086 s on 16 vCPUs (Intel Xeon).", "single points in PBEsol, RPBE, optB86b-vdW, in our DFT code (96 atoms): 85 s on 8 vCPUs (AMD EPYC).", "relaxations of a reference crystal or molecule in each functional, in our DFT code, 8 runs (2 to 6 atoms): 7 to 62 s each on 8 vCPUs (AMD EPYC).", "a search for single sites' forms with the learned potential PET-MAD-S 1.6, which only proposes structures, 2 runs (96 atoms): 119 to 209 s each on 4 vCPUs (AMD EPYC).", "r²SCAN relaxations of one site, in our DFT code, 2 runs (96 atoms): 77 to 315 s each on 8 vCPUs (Intel Xeon 6975P-C).", "r²SCAN single points at the full cutoff, on the fine mesh with a search for lower electronic states, and on the coarse mesh, in our DFT code, 2 runs (96 atoms): 29 to 30 s each on one H100.", "single points in PBEsol, RPBE, optB86b-vdW, in our DFT code, 2 runs (96 atoms): 10 to 11 s each on one H100."]}